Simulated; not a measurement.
{"formula": "C8H10CuN8O6", "space_group": "P-1", "property": "magnetic ground state among collinear orders", "method": {"name": "r²SCAN+rVV10", "program": "dft", "known_error": "On insulators without a U in our tests, it told rightly whether a magnet has a net moment or is an antiferromagnet in 124 of 135, missed measured ordered moments by 0.4 μB on average, and gave an order to 9 of 22 that really have none. Its competing phases and elements may have used any of our builds. Put on one zero, their energies agreed within 0.13 meV per atom in nine of ten, but about one magnetic run in fifty ended in another state."}, "notes": ["The moments are spins alone, and a site's is that within a sphere whose radius is about 0.4 of its atom's shortest bond.", "A label such as O1 counts that element's sites, in the structure's order.", "Without a U, the gap in r²SCAN+rVV10 of a compound with moments on an open d shell can be several times too narrow."], "caution": "Some of these results are doubtful; see the notes after them.", "values": {"magnetic_order": "ferromagnetic", "kind_of_order_is_decided_in_this_method": false, "net_moment_μB_per_formula_unit": 1.0, "magnetisation_T": 0.036, "site_moments_μB": {"Cu": 0.64, "O1": 0.07, "N1": 0.05}}, "structure": {"cell": {"a": 5.621, "b": 7.015, "c": 8.804, "alpha": 80.41, "beta": 82.1, "gamma": 69.49}, "sites": [["Cu", "1a", 0, 0, 0], ["C", "2i", -0.0059, 0.6737, 0.6453], ["C", "2i", 0.0503, 0.2374, 0.2205], ["C", "2i", 0.1723, 0.7212, 0.5344], ["C", "2i", 0.2374, 0.9318, 0.6849], ["O", "2i", 0.1152, 0.7134, 0.1067], ["O", "2i", 0.4504, 0.8072, 0.0541], ["O", "2i", 0.4797, 0.505, 0.1791], ["N", "2i", 0.0675, 0.8913, 0.8001], ["N", "2i", 0.2924, 0.8472, 0.552], ["N", "2i", 0.3565, 0.6716, 0.1137], ["N", "2i", 0.3556, 0.0607, 0.7004], ["H", "2i", 0.1048, 0.428, 0.3689], ["H", "2i", 0.1828, 0.2686, 0.1261], ["H", "2i", 0.2227, 0.6554, 0.4261], ["H", "2i", 0.3372, 0.1204, 0.7998], ["H", "2i", 0.4823, 0.09, 0.6116]], "relaxed_in": "r²SCAN+rVV10", "starting_structure": "a measured one from the Crystallography Open Database"}, "ground_state": {"method": "r²SCAN+rVV10", "program": "dft", "energy_above_hull_meV_per_atom": 399}, "notes_on_the_results": {"notes": ["The lowest orders that were compared lie within 1 meV per magnetic atom of each other, so in this method the crystal would order only below about 10 K, if at all, unless other pairs of spins couple more strongly.", "The magnetic order is undecided, since the lowest states are too close to rank with confidence. One of them has opposed spins and no net moment, and the values are for another.", "This is the lowest state found from nine collinear starts. With the full k-points, and relaxed only where that promised a gain, the best other state, in which the share of Cu–Cu pairs that are opposed is none at 5.62 Å, all at 7.02 Å and all at 8.80 Å, lies within 0.1 meV per Cu of it."]}}